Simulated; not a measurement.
{"material": "amorphous SiO₂/largely crystalline HfO₂ with an oxide layer of 75% Rb and 25% Ga", "family": "dipole layers between amorphous silica and largely crystalline hafnia", "design": {"dopant": "Ga", "codopant": "Rb", "share": 75}, "added_cations_1e14_per_cm2": {"Ga": 1.81, "Rb": 5.44}, "method": "Learned potentials made this structure. NEP89 quenched the two films, and PET-MAD relaxed them, and then, with every mass set to 25 u, melted the middle of the stack at 5000 K, held it at 3200 K for 4.5 ps, cooled it to 1400 K in 9 ps and then to 100 K, and relaxed it. r²SCAN at 500 eV (PAW, Γ point, dipole correction) then relaxed it for up to 12 steps, towards 0.12 eV/Å. Atoms tagged 0 stayed where the potentials put them, and those tagged 2 moved as one body. The undoped stacks' and crystalline oxides' values were calculated beforehand in the DFT code, with the same PAW files. A threshold shift is the vacuum step of a blank, which is the same stack with a layer of HfO₂, less this stack's.", "check_against_measurements": "This method missed its check: for six elements, differences between mean shifts were 0.32 V off, where 0.25 was allowed and predicting no change gives 0.44. That supports a large change's direction, and not its size. The other quantities are unchecked. No measured shift was compared for Ga. No measured shift was compared for Rb.", "limits": "There is no silicon channel, gate metal or fixed charge, and the layer was put at the interface by hand. The potentials have no explicit long-range electrostatics. PET-MAD's energies favour large dipoles more than r²SCAN's do, so it probably exaggerates differences between layers. The slab's free faces can set its gap. The melt's height is fixed by an assumed volume for each oxide, which the added thickness mostly repeats.", "note": "This is one small glass. Its step scatters from glass to glass by 0.6 to 1.2 V, depending on the layer, so only the mean of many is a prediction. A state's shares are as the DFT code divides it among the atoms, and another division would give other shares.", "zero_of_the_shifts": "The blank only adds HfO₂ to HfO₂, which should shift nothing, yet its vacuum step lies 0.26 ± 0.05 V from that of the stack with no layer, for an unknown cause. So the zero of these shifts is unsure by about that much, and those from the blank were mostly more negative than the measured ones.", "threshold_shift_of_all_cells_V": {"mean": -1.394, "standard_error": 0.114, "cells": 125, "mean_from_the_stack_with_no_layer": -1.127}, "r2SCAN": {"vacuum_step_hafnia_less_silica_eV": -0.539, "slab_gap_eV": 4.055, "highest_filled_state_shares": {"O": 0.95, "Si": 0.0, "Hf": 0.05, "Rb": 0.0, "Ga": 0.0}, "lowest_empty_state_shares": {"O": 0.56, "Si": 0.04, "Hf": 0.07, "Rb": 0.15, "Ga": 0.18}, "threshold_shift_V": -0.751, "largest_force_left_eV_per_angstrom": 0.194, "dopants": {"Ga": {"effective_coordination_number": 3.74, "oxygen_bond_angstrom": 1.831, "share_of_its_oxygens_on_Si": 0.62, "share_of_its_oxygens_on_Hf": 0.5}, "Rb": {"effective_coordination_number": 6.22, "oxygen_bond_angstrom": 2.94, "share_of_its_oxygens_on_Si": 0.65, "share_of_its_oxygens_on_Hf": 0.48}}, "Si_O_Si_bridges": 44, "oxygens_on_one_Si": 9, "O_O_bonds": 0}, "structure_from_the_learned_potentials": {"cell_angstrom": [10.5, 10.5, 29.0], "elements": "O Si O Si O O O Si Si Si Si O O O O O O O Si O O O O O O O O Si Si O O O Si Si Si Si O O O O O Si O Si Si O O Si O O O Si Si Si O O Si O O O O O O O O O O Si Si O O Si O O O Hf Hf O O O O Hf Hf O O Hf O O O Hf Hf O Hf O O O O O O Hf Hf Hf O Hf Hf O O O O O O O O O Hf Hf Hf O O O O Hf Hf O O O Hf O O Hf O Hf Hf O Hf O O O O Hf O O O O O Rb Ga Rb Rb O O O O Rb Rb O Ga Rb", "tags": "00011100100010000111001100100010110000110000111000011111110011111011111012211122112222122111112111222211121111111112222122222211112121212212222211111111111111", "positions_angstrom": [[5.39, 8.342, 5.671], [2.246, 3.444, 5.754], [2.34, 6.485, 7.739], [3.519, 8.823, 10.813], [9.084, 5.2, 10.508], [4.99, 7.93, 14.771], [1.194, 2.421, 5.037], [0.856, 8.887, 6.253], [7.737, 4.478, 9.907], [4.861, 2.137, 6.369], [2.404, 6.354, 6.109], [0.125, 1.775, 7.362], [9.197, 10.06, 10.632], [1.341, 10.381, 5.815], [5.27, 7.155, 7.986], [6.27, 3.005, 6.381], [5.158, 4.375, 8.229], [3.017, 3.798, 9.693], [1.942, 1.107, 10.907], [5.596, 6.668, 12.515], [3.773, 2.955, 5.462], [7.704, 4.504, 8.265], [8.827, 0.742, 13.136], [4.027, 4.819, 11.711], [3.962, 6.274, 5.741], [1.108, 8.76, 7.85], [2.429, 7.89, 10.051], [6.443, 4.4, 7.234], [5.823, 9.786, 6.284], [7.312, 9.922, 5.695], [7.014, 0.581, 9.819], [1.628, 7.661, 5.514], [5.597, 5.154, 11.87], [6.562, 1.848, 10.726], [0.986, 2.712, 8.342], [5.941, 8.342, 8.842], [6.418, 5.698, 6.242], [5.719, 9.681, 7.913], [2.959, 10.332, 10.779], [10.02, 8.99, 12.97], [4.353, 1.982, 7.92], [0.433, 1.247, 5.858], [5.031, 0.62, 5.811], [8.786, 10.09, 6.248], [9.839, 10.311, 12.156], [4.993, 8.583, 10.173], [3.604, 8.339, 12.39], [1.553, 7.498, 8.752], [9.752, 8.802, 5.985], [9.444, 0.815, 5.396], [1.853, 4.984, 5.419], [2.616, 3.983, 11.398], [0.101, 5.208, 9.895], [4.395, 7.3, 13.389], [0.664, 0.724, 11.858], [2.692, 2.321, 11.621], [8.441, 1.186, 14.692], [5.261, 2.612, 10.195], [0.121, 3.906, 8.989], [8.699, 10.322, 7.863], [7.481, 8.49, 9.347], [6.477, 5.309, 10.506], [6.329, 4.175, 12.888], [0.251, 6.689, 9.274], [1.428, 1.604, 9.46], [2.088, 3.343, 7.353], [1.257, 4.959, 10.972], [8.163, 10.023, 9.373], [4.344, 3.21, 9.007], [7.774, 2.967, 10.539], [6.212, 1.364, 12.218], [5.295, 6.881, 6.384], [8.702, 10.069, 18.792], [7.83, 0.599, 23.959], [7.501, 9.349, 22.146], [5.106, 6.052, 19.758], [7.499, 0.592, 17.731], [1.044, 7.507, 20.35], [10.27, 0.604, 23.908], [4.973, 9.355, 21.949], [3.91, 0.442, 19.606], [2.974, 4.183, 14.667], [1.139, 4.099, 22.434], [2.579, 4.098, 23.961], [5.02, 7.603, 23.908], [8.975, 5.849, 23.534], [3.989, 7.981, 19.159], [7.829, 4.099, 23.963], [2.252, 2.349, 22.147], [10.28, 2.47, 19.805], [10.171, 5.857, 19.85], [0.947, 9.104, 18.305], [7.368, 4.018, 18.431], [3.622, 5.19, 16.45], [2.58, 0.598, 23.96], [0.882, 2.815, 18.124], [6.012, 9.803, 17.897], [0.489, 0.654, 20.277], [7.502, 2.35, 22.147], [3.724, 5.848, 23.536], [3.725, 9.347, 23.534], [6.389, 4.1, 22.436], [5.997, 4.094, 20.235], [10.06, 3.276, 16.664], [10.16, 9.214, 19.779], [2.252, 9.349, 22.146], [9.781, 1.996, 15.183], [6.21, 7.641, 20.352], [7.17, 2.153, 14.752], [1.426, 3.898, 15.923], [0.947, 4.066, 20.337], [8.926, 2.216, 18.1], [8.882, 4.232, 19.753], [3.671, 2.969, 18.528], [4.952, 2.128, 19.801], [1.138, 0.599, 22.435], [8.975, 2.349, 23.536], [10.27, 4.104, 23.905], [10.224, 2.356, 21.95], [9.109, 7.433, 19.482], [7.83, 7.599, 23.96], [1.139, 7.599, 22.433], [8.975, 9.349, 23.535], [2.579, 7.597, 23.959], [10.223, 9.358, 21.949], [10.223, 5.858, 21.949], [5.247, 9.466, 19.745], [3.218, 5.65, 19.2], [0.853, 5.854, 18.167], [2.147, 7.526, 18.547], [2.252, 5.847, 22.146], [2.388, 4.302, 17.975], [6.389, 7.599, 22.435], [6.386, 0.654, 20.328], [6.388, 0.598, 22.434], [6.31, 2.279, 18.172], [7.502, 5.848, 22.148], [10.27, 7.604, 23.905], [1.984, 4.134, 13.014], [3.724, 2.348, 23.536], [4.974, 2.355, 21.952], [5.019, 4.103, 23.907], [5.02, 0.6, 23.907], [4.973, 5.858, 21.951], [4.26, 2.73, 14.5], [3.644, 0.582, 16.802], [5.83, 2.558, 13.591], [0.964, 6.92, 12.788], [7.735, 7.549, 17.034], [8.622, 4.583, 16.888], [6.223, 5.631, 18.169], [2.58, 7.957, 16.592], [8.177, 0.044, 15.834], [0.444, 9.593, 15.672], [9.709, 3.459, 12.719], [3.352, 6.23, 14.062], [3.817, 6.927, 15.879], [6.958, 9.099, 12.614]]}, "structure_after_r2SCAN": {"cell_angstrom": [10.5, 10.5, 29.0], "elements": "O Si O Si O O O Si Si Si Si O O O O O O O Si O O O O O O O O Si Si O O O Si Si Si Si O O O O O Si O Si Si O O Si O O O Si Si Si O O Si O O O O O O O O O O Si Si O O Si O O O Hf Hf O O O O Hf Hf O O Hf O O O Hf Hf O Hf O O O O O O Hf Hf Hf O Hf Hf O O O O O O O O O Hf Hf Hf O O O O Hf Hf O O O Hf O O Hf O Hf Hf O Hf O O O O Hf O O O O O Rb Ga Rb Rb O O O O Rb Rb O Ga Rb", "tags": "00011100100010000111001100100010110000110000111000011111110011111011111012211122112222122111112111222211121111111112222122222211112121212212222211111111111111", "positions_angstrom": [[5.39, 8.342, 5.671], [2.246, 3.444, 5.754], [2.34, 6.485, 7.739], [3.564, 8.866, 10.736], [9.131, 5.173, 10.529], [5.335, 7.994, 14.452], [1.194, 2.421, 5.037], [0.856, 8.887, 6.253], [7.816, 4.433, 9.891], [4.861, 2.137, 6.369], [2.404, 6.354, 6.109], [0.125, 1.775, 7.362], [9.275, 9.948, 10.614], [1.341, 10.381, 5.815], [5.27, 7.155, 7.986], [6.27, 3.005, 6.381], [5.158, 4.375, 8.229], [3.148, 3.808, 9.794], [2.043, 1.042, 10.83], [5.538, 6.715, 12.206], [3.773, 2.955, 5.462], [7.704, 4.504, 8.265], [9.212, 0.511, 13.202], [4.199, 4.537, 11.964], [3.962, 6.274, 5.741], [1.108, 8.76, 7.85], [2.473, 7.932, 9.996], [6.443, 4.4, 7.234], [5.823, 9.786, 6.284], [7.312, 9.922, 5.695], [7.073, 0.483, 9.87], [1.628, 7.661, 5.514], [5.718, 5.124, 11.895], [6.697, 1.809, 10.711], [0.986, 2.712, 8.342], [5.941, 8.342, 8.842], [6.418, 5.698, 6.242], [5.719, 9.681, 7.913], [3.16, 10.404, 10.542], [10.227, 8.657, 12.799], [4.353, 1.982, 7.92], [0.433, 1.247, 5.858], [5.031, 0.62, 5.811], [8.786, 10.09, 6.248], [10.046, 10.043, 12.105], [5.046, 8.569, 10.17], [3.635, 8.507, 12.33], [1.553, 7.498, 8.752], [9.752, 8.802, 5.985], [9.444, 0.815, 5.396], [1.853, 4.984, 5.419], [2.69, 3.919, 11.48], [0.164, 5.194, 9.948], [4.474, 7.413, 13.201], [0.871, 0.417, 11.75], [2.663, 2.258, 11.64], [8.979, 1.211, 14.703], [5.368, 2.525, 10.175], [0.121, 3.906, 8.989], [8.699, 10.322, 7.863], [7.502, 8.438, 9.296], [6.502, 5.158, 10.482], [6.583, 4.369, 13.004], [0.288, 6.664, 9.299], [1.445, 1.632, 9.453], [2.088, 3.343, 7.353], [1.325, 4.924, 11.027], [8.218, 9.945, 9.378], [4.423, 3.181, 9.042], [7.908, 2.897, 10.432], [6.508, 1.455, 12.256], [5.295, 6.881, 6.384], [9.599, 10.279, 18.682], [8.772, 0.881, 23.842], [8.443, 9.631, 22.029], [5.982, 6.331, 19.645], [8.205, 0.825, 17.904], [1.941, 7.782, 20.244], [11.212, 0.886, 23.791], [5.915, 9.638, 21.833], [4.77, 0.746, 19.679], [3.499, 4.259, 14.45], [2.081, 4.381, 22.318], [3.521, 4.38, 23.844], [5.962, 7.886, 23.791], [9.917, 6.131, 23.418], [4.796, 8.238, 19.195], [8.771, 4.381, 23.846], [3.194, 2.631, 22.03], [11.157, 2.732, 19.693], [11.042, 6.123, 19.752], [1.851, 9.388, 18.183], [8.22, 4.289, 18.314], [4.35, 5.226, 16.196], [3.522, 0.88, 23.844], [1.687, 2.973, 17.975], [6.737, 10.011, 17.843], [1.395, 0.931, 20.16], [8.444, 2.632, 22.03], [4.666, 6.13, 23.419], [4.667, 9.63, 23.418], [7.331, 4.383, 22.319], [6.891, 4.38, 20.127], [10.784, 3.314, 16.516], [11.082, 9.497, 19.668], [3.194, 9.631, 22.029], [10.387, 2.001, 15.061], [7.104, 7.916, 20.225], [7.82, 2.311, 14.596], [2.062, 4.092, 15.822], [1.862, 4.323, 20.18], [9.707, 2.438, 18.087], [9.757, 4.524, 19.624], [4.426, 3.212, 18.511], [5.789, 2.444, 19.703], [2.08, 0.881, 22.318], [9.917, 2.632, 23.419], [11.212, 4.386, 23.788], [11.166, 2.638, 21.834], [10.016, 7.705, 19.386], [8.772, 7.881, 23.843], [2.081, 7.881, 22.316], [9.917, 9.631, 23.418], [3.521, 7.88, 23.842], [11.165, 9.64, 21.832], [11.165, 6.14, 21.832], [6.044, 9.715, 19.695], [4.142, 5.907, 18.92], [1.71, 6.107, 18.064], [3.013, 7.75, 18.465], [3.194, 6.13, 22.029], [3.15, 4.508, 17.847], [7.331, 7.881, 22.318], [7.335, 0.93, 20.111], [7.33, 0.881, 22.317], [7.086, 2.61, 18.058], [8.444, 6.13, 22.032], [11.212, 7.886, 23.788], [2.1, 4.073, 13.083], [4.666, 2.63, 23.42], [5.916, 2.637, 21.835], [5.961, 4.385, 23.79], [5.962, 0.883, 23.79], [5.915, 6.14, 21.834], [4.683, 2.699, 14.475], [4.073, 0.729, 16.976], [6.303, 2.652, 13.657], [0.609, 6.346, 13.538], [8.548, 7.918, 17.054], [9.444, 4.713, 16.689], [7.096, 5.914, 18.056], [3.39, 8.141, 16.529], [8.719, 0.212, 15.937], [1.1, 9.675, 15.55], [9.966, 3.116, 12.45], [3.48, 6.373, 13.962], [4.401, 6.971, 15.716], [7.078, 9.154, 12.623]]}, "run_times": ["melt and quench of 2 cells with the learned potential PET-MAD, 64 runs (158 atoms): 2,617 to 5,335 s each on 4 vCPUs (AMD EPYC, Intel Xeon).", "r²SCAN relaxation, 125 runs (158 atoms): 124 to 1,173 s each on 16 vCPUs (AMD EPYC, Intel Xeon).", "HSE06 single point, 4 runs (158 atoms): 615 to 832 s each on 16 vCPUs (Intel Xeon)."]}